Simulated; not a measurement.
{"subject": "Segregation of Rh to the coincidence interface of Cu(111) with Ru(0001)", "series": ["Guests at the coincidence interface of Cu(111) with Ru(0001), in which the guest changes", "Rh at the interfaces of Cu (fcc), in which the other material or the faces that meet changes"], "method": "Plane-wave PAW r²SCAN, at a cutoff of 450 eV, with no spin–orbit coupling, zero-point energy or entropy. The periodic cell has 139 sites and one guest for every 0.72 nm² of the interface, 9.1 Å from its images. Its size is fixed, and its second interface, whose atoms are held, is 14.7 Å away across the Cu. The learned potential PET-MAD proposed forms at the interface from 25 starts. r²SCAN relaxed 7 of those forms, mostly the likeliest to be lowest. The perfect crystal, in a cell of 108 sites, was searched likewise. The starts had the guest both on sites and in holes, and an atom that it replaces goes to the perfect crystal. A guest beside a vacancy wasn't tried, and a large one may lie lower there. Nor was it tried on the sites of the Ru or inside that, where it may lie lower. Relaxations ran to 0.015 eV/Å, looser than the program's default, on 6 k-points with a Gaussian smearing of 0.25 eV. Each energy is a single point on 35 k-points, at a smearing of 0.15 eV, with a search for lower electronic states, extrapolated to no smearing. In those the program solves a few k-points and interpolates to the rest, which isn't its default, and the search's trials take a coarser mesh. The other cells' meshes are about as dense. The other methods are such single points on r²SCAN's lowest structures, scaled to their own volume of Cu: PBEsol (360 eV, lengths × 0.9964) and RPBE (360 eV, lengths × 1.0269). Neighbours are an element's atoms up to 1.25 times as far as its nearest. A segregation energy is a form's energy less that of the guest's lowest form in the perfect crystal, so a negative one means that the interface binds it. Whether the guest would dissolve or precipitate isn't tested.", "known_errors": "In our tests on 6 cases at interfaces, twice the area moved the lowest segregation energy by 0.04 eV on average (8% of the mean size, and at most 0.11 eV), and the change in the work of separation by 0.07 eV on average (8% of the mean size, and at most 0.18 eV). Harder searches on other potentials found a form over 0.05 eV lower, in the bulk or at the interface, in none of 20 random cases, and on the faces in 4 of 20. None of those tests had a compound wire or SiO2. ", "lab_check": "Too few measurements could be compared to pass or fail our segregation energies at interfaces. Against the only one, a loosely measured enthalpy at Al's interface with Al₂O₃, r²SCAN bound the guest too weakly, by 57% of the measured size.", "clean_interface": {"method": "r²SCAN", "surface_cells_of_wire_and_partner": [13, 12], "angle_between_their_shortest_lattice_vectors_deg": 16.1, "wire_strain_percent": 0, "partner_principal_strains_percent": [-2.7, -2.7], "wire_thickness_A": 14.7, "partner_thickness_A": 8.7, "wire_atoms_in_a_full_layer": 13, "wire_atoms_added_at_the_interface": 0, "wires_outer_layers": [{"atoms": 13, "spacing_from_the_partners_first_layer_A": 2.29}], "pairs_across_the_interface": {"Cu-Ru": {"shortest_A": 2.47, "within_3.34_A": {"pairs_per_nm2": 58.4, "mean_A": 2.85}}}, "work_of_separation_J_m2": 3.27, "work_of_parting_one_layer_within_the_wire_J_m2": 3.22, "found_by": "learned potentials' searches over translations and the number of the wire's atoms, with the lowest forms relaxed in r²SCAN. The orientation and termination were chosen, and the interface was kept sharp."}, "in_the_perfect_crystal": [{"form": "in place of Cu", "r²SCAN": {"site_without_the_guest": {"neighbours": "12 Cu at a mean 2.53 Å", "Voronoi_volume_A3": 11.4}, "guest_to_neighbours_A": {"Cu": [2.56, 2.56, 2.56, 2.56, 2.56, 2.56, 2.56, 2.56, 2.56, 2.56, 2.56, 2.56]}, "guest_Voronoi_volume_A3": 11.8, "largest_move_of_the_host_A": 0.03, "guest_Bader_charge_e": -0.42}}], "at_the_interface": [{"form": "in place of Cu, 1.1 Å from the plane", "such_places_per_nm2": 4.17, "r²SCAN": {"site_without_the_guest": {"neighbours": "9 Cu at a mean 2.54 Å and 3 Ru at a mean 2.73 Å", "Voronoi_volume_A3": 12.2}, "guest_to_neighbours_A": {"Cu": [2.48, 2.54, 2.58, 2.59, 2.6, 2.61, 2.61, 2.61, 2.64], "Ru": [2.57, 2.71, 2.8]}, "guest_Voronoi_volume_A3": 12.6, "largest_move_of_the_host_A": 0.14, "guest_Bader_charge_e": -0.37, "segregation_energy_eV": -0.05}}, {"form": "in place of Cu, 1.2 Å from the plane (the roomiest site)", "such_places_per_nm2": 4.17, "r²SCAN": {"site_without_the_guest": {"neighbours": "9 Cu at a mean 2.52 Å and 1 Ru at a mean 2.47 Å", "Voronoi_volume_A3": 12.2}, "guest_to_neighbours_A": {"Ru": [2.42], "Cu": [2.52, 2.54, 2.56, 2.56, 2.57, 2.58, 2.6, 2.62, 2.62]}, "guest_Voronoi_volume_A3": 12.8, "largest_move_of_the_host_A": 0.16, "guest_Bader_charge_e": -0.32, "segregation_energy_eV": -0.02}}, {"form": "in place of Cu, 1.1 Å from the plane", "such_places_per_nm2": 1.39, "r²SCAN": {"site_without_the_guest": {"neighbours": "9 Cu at a mean 2.54 Å and 3 Ru at a mean 2.68 Å", "Voronoi_volume_A3": 12.0}, "guest_to_neighbours_A": {"Cu": [2.52, 2.53, 2.53, 2.59, 2.59, 2.59, 2.6, 2.61, 2.61], "Ru": [2.66, 2.67, 2.67]}, "guest_Voronoi_volume_A3": 12.4, "largest_move_of_the_host_A": 0.08, "guest_Bader_charge_e": -0.38, "segregation_energy_eV": -0.01}}, {"form": "in place of Cu, 1.1 Å from the plane", "such_places_per_nm2": 4.17, "r²SCAN": {"site_without_the_guest": {"neighbours": "9 Cu at a mean 2.53 Å and 3 Ru at a mean 2.80 Å", "Voronoi_volume_A3": 12.2}, "guest_to_neighbours_A": {"Ru": [2.5, 2.8, 3.05], "Cu": [2.5, 2.51, 2.54, 2.56, 2.57, 2.59, 2.63, 2.64, 2.66]}, "guest_Voronoi_volume_A3": 12.6, "largest_move_of_the_host_A": 0.09, "guest_Bader_charge_e": -0.36, "segregation_energy_eV": 0.02}}, {"form": "in place of Cu, 1.1 Å from the plane", "such_places_per_nm2": 4.17, "r²SCAN": {"site_without_the_guest": {"neighbours": "9 Cu at a mean 2.54 Å and 3 Ru at a mean 2.81 Å", "Voronoi_volume_A3": 12.2}, "guest_to_neighbours_A": {"Cu": [2.48, 2.5, 2.54, 2.58, 2.59, 2.61, 2.62, 2.62, 2.67], "Ru": [2.55, 2.67, 3.08]}, "guest_Voronoi_volume_A3": 12.6, "largest_move_of_the_host_A": 0.21, "guest_Bader_charge_e": -0.37, "segregation_energy_eV": 0.03}}, {"form": "in place of Cu, 3.2 Å from the plane", "such_places_per_nm2": 4.17, "r²SCAN": {"site_without_the_guest": {"neighbours": "12 Cu at a mean 2.54 Å", "Voronoi_volume_A3": 11.5}, "guest_to_neighbours_A": {"Cu": [2.53, 2.54, 2.55, 2.55, 2.56, 2.57, 2.57, 2.58, 2.58, 2.58, 2.58, 2.59]}, "guest_Voronoi_volume_A3": 11.9, "largest_move_of_the_host_A": 0.05, "guest_Bader_charge_e": -0.42, "segregation_energy_eV": 0.07}}, {"form": "in place of Cu, 3.3 Å from the plane (the tightest site)", "such_places_per_nm2": 1.39, "r²SCAN": {"site_without_the_guest": {"neighbours": "12 Cu at a mean 2.52 Å", "Voronoi_volume_A3": 11.3}, "guest_to_neighbours_A": {"Cu": [2.53, 2.53, 2.53, 2.55, 2.55, 2.55, 2.55, 2.56, 2.56, 2.58, 2.58, 2.58]}, "guest_Voronoi_volume_A3": 11.8, "largest_move_of_the_host_A": 0.06, "guest_Bader_charge_e": -0.42, "segregation_energy_eV": 0.12}}], "lowest_form": {"segregation_energy_eV": {"r²SCAN": -0.05, "PBEsol": -0.08, "RPBE": -0.07}, "agreement": "In PBEsol and RPBE the interface binds the guest. In r²SCAN the value is within 0.05 eV of zero. They span 0.03 eV, or 38% of the largest."}, "cohesion": {"method": "The cell is parted between its two materials by 13 Å of vacuum, with a dipole correction, and relaxed. The change in the work of separation is the guest's energy on the faces less that in its lowest form at the interface (Rice and Wang's measure), so a positive one strengthens it and a negative one embrittles it. This is ideal brittle parting, with no plasticity, and it matters only as far as the guest gathers there. r²SCAN relaxed 3 of the potential's forms on the faces. The two materials stay joined at the cell's second interface.", "lab_check": "This sort missed its lab check, of the sign of a guest's effect on adhesion. With the guest in the lowest form that counted on either face, r²SCAN (in some cases r²SCAN+rVV10) had the right sign in 12 of 13 cases where it lowers a measured adhesion, and in 6 of 11 where it raises one (3 of 11 before we found values on oxides' faces unsound, and stopped counting them). With the guest kept on the wire's face those were 9 of 13 and 9 of 11. Most of the measurements are loose, and a bare face can be far more reactive than a real one.", "doubts": ["Some of these results are doubtful; see the notes after them."], "with_the_guest_on_the_face_of_the_wire": {"form": "in place of Cu, in the outermost plane of the face of Cu", "r²SCAN": {"site_without_the_guest": {"neighbours": "9 Cu at a mean 2.52 Å"}, "guest_to_neighbours_A": {"Cu": [2.54, 2.54, 2.54, 2.55, 2.55, 2.55, 2.55, 2.55, 2.55]}, "largest_move_of_the_host_A": 0.06, "guest_Bader_charge_e": -0.39, "change_in_work_function_eV": 0.03, "segregation_energy_eV": 0.09}, "change_in_work_of_separation_eV_per_guest": {"r²SCAN": 0.14, "PBEsol": 0.22, "RPBE": 0.22}, "at_this_coverage": {"r²SCAN": {"J_m2": 0.03, "percent_of_the_clean_work": 1.0}}, "agreement": "The methods agree on the sign. In r²SCAN, PBEsol and RPBE it raises the work of separation of the interface. They span 0.08 eV, or 36% of the largest."}, "with_the_guest_on_the_face_of_the_other_material": {"form": "added, 1.9 Å beyond the outermost plane of the face of Ru", "r²SCAN": {"guest_to_neighbours_A": {"Ru": [2.44, 2.44, 2.45]}, "largest_move_of_the_host_A": 0.11, "guest_Bader_charge_e": -0.16, "change_in_work_function_eV": -0.57, "segregation_energy_eV": 0.95}, "change_in_work_of_separation_eV_per_guest": {"r²SCAN": 1.0, "PBEsol": 1.11, "RPBE": 0.77}, "at_this_coverage": {"r²SCAN": {"J_m2": 0.22, "percent_of_the_clean_work": 6.8}}, "agreement": "The methods agree on the sign. In r²SCAN, PBEsol and RPBE it raises the work of this parting, which isn't the easiest. They span 0.34 eV, or 31% of the largest."}, "notes_on_the_results": {"doubts": ["The clean Cu parts more easily within itself, so this isn't where the joint would break, and its own atoms may also gain by staying on the other face."]}}, "structure": {"about": "The lowest form at the interface, relaxed in r²SCAN, in Å, from the guest outwards. The interface is normal to z.", "cell": [[8.849, 2.189, 0.0], [-6.32, 6.568, 0.0], [0.0, 0.0, 23.36]], "atoms": "Rh 0.00 0.00 0.00; Cu 1.12 -2.21 -0.08; Cu 1.32 2.16 -0.18; Ru -0.99 0.85 2.22; Cu -1.33 2.22 -0.06; Cu -0.10 -1.43 -2.16; Cu -2.60 0.14 -0.05; Cu 2.60 0.05 -0.08; Cu -1.42 -2.19 -0.05; Cu 1.21 0.75 -2.19; Cu -1.31 0.79 -2.15; Ru 1.55 0.12 2.22; Ru -0.30 -1.71 2.20; Cu 2.44 -1.42 -2.12; Ru 0.91 2.69 2.21; Cu -2.61 -1.37 -2.13; Cu -0.06 2.96 -2.16; Ru -2.86 -1.03 2.22; Ru 2.24 -2.47 2.20; Cu 3.72 -2.13 -0.03; Ru 0.09 -0.26 4.35; Ru -1.59 3.41 2.20; Cu 1.17 -3.60 -2.19; Cu 3.73 0.79 -2.17; Ru -3.47 1.52 2.22; Cu -1.39 -3.59 -2.19; Cu 1.18 -0.69 -4.22; Cu 2.47 2.97 -2.24; Cu -1.35 -0.66 -4.21; Cu -3.83 0.82 -2.20; Cu -2.58 2.99 -2.14; Cu -0.07 1.52 -4.23; Ru 3.44 1.90 2.22; Cu -3.92 2.34 -0.11; Ru 4.07 -0.64 2.20; Ru -0.54 2.29 4.32; Ru 1.98 1.56 4.30; Ru -2.43 0.46 4.35; Cu 5.03 0.09 -0.06; Cu -5.05 0.15 -0.19; Cu -0.09 -2.86 -4.23; Ru -1.79 -2.08 4.33; Cu 2.45 1.51 -4.25; Ru 2.62 -0.99 4.33; Cu -2.59 1.54 -4.22; Ru 0.73 -2.81 4.32; Cu 4.97 -1.39 -2.12; Cu 3.70 -0.67 -4.21; Cu 2.46 -2.86 -4.22; Cu -2.63 -2.84 -4.21; Cu 1.18 3.72 -4.25; Cu -3.87 -0.66 -4.22; Cu -1.34 3.73 -4.21; Ru -3.06 3.02 4.33; Ru 1.36 4.13 4.30; Cu -0.09 0.07 -6.27; Ru 4.52 0.83 4.32; Cu 6.20 -2.25 -0.09; Ru -0.95 0.83 6.50; Ru -4.96 1.19 4.30; Ru 1.57 0.10 6.48; Ru -0.33 -1.73 6.50; Cu 1.18 -2.13 -6.28; Cu 2.43 0.06 -6.29; Cu -1.36 -2.11 -6.28; Ru -5.97 2.30 2.21; Cu 1.17 2.27 -6.30; Cu -2.62 0.08 -6.28; Cu -1.34 2.28 -6.28; Cu -5.13 1.53 -4.26; Cu -6.50 2.20 -0.20; Ru 5.15 -1.72 4.32; Ru 0.95 2.66 6.46; Ru 6.65 -1.33 2.20; Ru -2.86 -0.99 6.50; Ru 2.20 -2.46 6.49; Ru -1.58 3.39 6.48; Ru -3.49 1.56 6.48; Ru 3.46 1.93 6.46; Cu 3.70 -2.11 -6.29; Ru 4.10 -0.62 6.48; Cu -3.87 2.27 -6.30; Cu 4.95 0.08 -6.28; Cu -5.15 0.07 -6.30; Cu -0.09 -1.38 -8.33; Cu 1.15 0.82 -8.34; Cu -1.36 0.82 -8.32; Ru 0.12 -0.30 8.58; Cu 2.43 -1.39 -8.36; Cu -2.64 -1.38 -8.32; Cu -0.10 3.03 -8.35; Ru -0.50 2.28 8.59; Ru -2.41 0.51 8.58; Ru 2.02 1.55 8.59; Ru -1.85 -2.09 8.58; Ru 2.62 -1.02 8.61; Ru 0.70 -2.84 8.59; Cu 6.23 -2.10 -6.29; Ru -6.02 2.29 6.46; Cu 3.67 0.80 -8.35; Cu 1.18 -3.58 -8.35; Cu -1.36 -3.56 -8.35; Cu 2.43 3.00 -8.36; Cu -3.89 0.81 -8.35; Cu -2.62 3.01 -8.36; Cu -6.41 2.26 -6.30; Ru 6.63 -1.36 6.48; Ru 1.33 4.10 8.59; Ru -3.04 3.04 8.61; Ru 4.51 0.87 8.59; Cu 4.95 -1.37 -8.36; Ru -4.96 1.23 8.59; Ru 5.13 -1.71 8.61; Cu -1.37 -0.63 -10.34; Cu 1.15 -0.62 -10.40; Cu -0.13 1.60 -10.38; Cu -0.06 -2.83 -10.39; Cu 2.39 1.56 -10.43; Cu -2.65 1.54 -10.40; Cu -0.20 0.21 10.98; Cu 3.66 -0.64 -10.44; Cu -2.62 -2.83 -10.40; Cu 2.44 -2.84 -10.44; Cu 2.39 0.17 10.86; Cu -3.94 -0.67 -10.38; Cu 1.21 -1.97 10.89; Cu 1.09 2.34 10.84; Cu 1.18 3.76 -10.43; Cu -1.52 2.29 10.89; Cu -1.25 -2.07 10.98; Cu -2.70 -0.02 10.98; Cu 3.68 -2.09 10.82; Cu -5.16 1.53 -10.43; Cu -3.95 2.24 10.86; Cu 4.95 -2.80 -10.44; Cu 5.01 -0.01 10.89; Cu -5.19 0.03 10.84; Cu 6.27 -2.10 10.86; Cu -6.36 2.32 10.84"}, "run_times": ["relaxations with the learned potential PET-MAD, which propose the guest's sites, 3 runs (108 to 139 atoms): 112 to 227 s each on 16 vCPUs (AMD EPYC, Intel Xeon).", "r²SCAN relaxation, 14 runs (108 to 139 atoms): 81 to 622 s each on 8 vCPUs (AMD EPYC, AMD EPYC 9755, Intel Xeon).", "r²SCAN single point, with a search for lower electronic states, in the DFT code, 12 runs (108 to 140 atoms): 354 to 5,627 s each on 16 vCPUs (AMD EPYC, AMD EPYC 9755, Intel Xeon, Intel Xeon 6975P-C).", "r²SCAN single point, with a search for lower electronic states, in the DFT code (108 atoms): 32 s on one H200.", "PBEsol stresses of the perfect crystal, for its lattice, in the DFT code (1 atoms): 4 s on 16 vCPUs (AMD EPYC).", "PBEsol single point, with a search for lower electronic states, in the DFT code, 2 runs (108 atoms): 319 to 886 s each on 8 vCPUs (AMD EPYC, Intel Xeon).", "RPBE stresses of the perfect crystal, for its lattice, in the DFT code (1 atoms): 5 s on 16 vCPUs (AMD EPYC).", "RPBE single point, with a search for lower electronic states, in the DFT code, 2 runs (108 atoms): 466 to 1,601 s each on 8 vCPUs (AMD EPYC, Intel Xeon).", "PBEsol single point, with a search for lower electronic states, in the DFT code (139 atoms): 470 s on 16 vCPUs (AMD EPYC).", "PBEsol single point, with a search for lower electronic states, in the DFT code, 3 runs (139 to 140 atoms): 26 to 39 s each on one H100.", "RPBE single point, with a search for lower electronic states, in the DFT code (139 atoms): 556 s on 16 vCPUs (Intel Xeon).", "RPBE single point, with a search for lower electronic states, in the DFT code, 2 runs (139 atoms): 28 to 43 s each on one H200.", "r²SCAN relaxation, 4 runs (139 to 140 atoms): 324 to 761 s each on 16 vCPUs (Intel Xeon).", "r²SCAN single point, with a search for lower electronic states, in the DFT code (139 atoms): 81 s on one H100.", "PBEsol single point, with a search for lower electronic states, in the DFT code (139 atoms): 40 s on one H200.", "RPBE single point, with a search for lower electronic states, in the DFT code, 2 runs (139 to 140 atoms): 40 to 44 s each on one H100."]}